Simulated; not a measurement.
{"property": "core-level binding energies and their shifts (XPS)", "surface": "amorphous InGaZnO₄ with 6.9 OH per nm²", "species": "SiMe2(NMe2)2 (bis(dimethylamino)dimethylsilane), adsorbed whole. 1 of its N is bonded to 1 Zn of the surface. It accepts 1 hydrogen bond. Within the slab 2 Zn–O bonds opened.", "structure_from": "r²SCAN+rVV10 in our DFT code relaxed it, after a search with a learned potential. It's the lowest structure found in which the adsorbate stays whole, and its reactions, which may lead lower, weren't searched for. In that functional it lies at -1.29 eV from the clean slab and the free adsorbate.", "series": ["Core levels after adsorption of SiMe2(NMe2)2 on hydroxylated amorphous oxides, changing the oxide"], "slab": "The slab was cut from a glass that the learned potential PET-MAD-S 1.6 quenched from the melt, and that r²SCAN+rVV10 relaxed to zero stress. Its lower part is held, and carries three split water molecules. That potential placed the water, and annealed the slab, and r²SCAN+rVV10 then chose among several forms. Here its cell has 55 O, 12 Zn, 12 In, 12 Ga, 32 H, Si, 6 C and 2 N in all, on 1.16 nm², which makes 0.86 of the added species per nm². This is one patch of 1.2 nm² of one glass, whose sites differ from each other and from other patches'. The clean face is metastable, as a rearranged form of a slab of 105 atoms lies about 0.4 eV lower in r²SCAN+rVV10.", "definition": "A binding energy is the energy that takes one electron out of that atom's core shell, with the other electrons relaxed and the nuclei held, as in the main line of an X-ray photoelectron spectrum (XPS). It counts from the clean face's vacuum level, with the substrate's own lines held where they are on the clean face, as spectra are aligned in practice. A measured spectrum counts from the sample's Fermi level, and so lies several eV lower, so it's the distances between the lines here, the substrate's included, that compare with one. A shift is this line less the other, so that a positive one is a higher binding energy. Its initial-state part is the change in the depth of the shell's Kohn–Sham level without a hole, and its final-state part is the rest, which is negative where the hole is better screened. Satellites, multiplets and vibrations are left out.", "method": "Plane-wave PAW DFT in VASP 6.6.1, in r²SCAN, HSE06 and PBEsol, all on that one structure, with a cutoff of 450 eV, real-space projectors, Gaussian smearing of 0.05 eV, the Γ point, and the Coulomb kernel cut off across the vacuum. The PAW files are O, Zn, In_d, Ga_d, H, Si_GW, C and N_GW. Each energy is the difference of two self-consistent total energies, with and without the hole (ΔSCF). The hole is spherical and has no spin, and the rest of the core is frozen. The runs have no spin. The electron leaves the slab. Our own classical correction turns the thin slab, with a hole in every cell, into a thick solid with one hole. It treats the hole as a charge in a layered dielectric (after Komsa and Pasquarello, Phys. Rev. Lett. 110, 095505, 2013), whose permittivity is the slab's own answer to a field in r²SCAN. With a hole the bands' fillings are held, with few or no empty bands, so VASP's warnings of too few bands and of their order are expected. The energy is minimised until a step gains under 3 meV, or for at most 16 steps (twice, if those still gain over 30), in PBEsol from the ground state's orbitals, and then in each other functional from the last one's. That aims at the state which grows out of the ground state, though where the hole pulls an empty level down, electrons can drift into it. Charges are Bader's, from critic2, and count the hole's own. They're only a rough guide to a shift, since a hole makes its atom's basin swell, and the border between two atoms of one element moves easily. So a species' gain of Bader electrons overstates what the hole draws from the slab, most of all where its atom is bonded to the surface. A bond here is a distance within about 0.4 Å of the sum of two covalent radii.", "scale": "The calculation gives only differences, so each functional is made to match one measured line of each element, which no shift depends on: Si 2p3/2 at 107.1 eV in SiH4 gas (our estimate from the 107.3 eV that Ozaki et al., 2016 give for Si 2p, which we take for the doublet's centre); N 1s at 405.52 eV in NH3 gas (as given by Jana and Herbert, 2023); C 1s at 290.84 eV in CH4 gas (as given by Wang and Chong, 2025); Zn 2p3/2 at 1021.8 eV from the Fermi level in zinc (as given by the X-Ray Data Booklet), with HSE06 made to match r²SCAN on ZnMe2 gas instead; O 1s at 539.9 eV in H2O gas (as given by Ozaki et al., 2016); Ga 2p3/2 at 1116.4 eV from the Fermi level in gallium (as given by the X-Ray Data Booklet), with HSE06 made to match r²SCAN on GaMe3 gas instead; In 3d5/2 at 443.9 eV from the Fermi level in indium (as given by the X-Ray Data Booklet), with HSE06 made to match r²SCAN on InMe3 gas instead. ", "known_errors": "Our lab check was on OH, water and small molecules on oxides, half of them on TiO₂. r²SCAN missed 14 measured shifts between two lines of one element in one sample by 0.30 eV on average, or 11% of their mean size (HSE06 by 0.31 eV and PBEsol by 0.29 eV), and by 1.1 at most, and had the right sign in 14 of the 14 of 0.2 eV or more. It missed 4 distances between lines of unlike elements by 0.34 eV on average, or 0.16% (HSE06 by 0.26 eV and PBEsol by 0.53 eV), and by 0.5 at most. That met our own marks. It had no case like this one, with such a species on this sort of substrate, so these values' errors may be larger. The scale of Zn, Ga and In is set in a metallic crystal, and carries over to other materials less well. On such scales r²SCAN's binding energies of gases were off from measurements by -0.1 to +0.1 eV for Sn, -1.2 to -0.3 eV for Ti, -1.1 to -0.3 eV for Cr, +0.3 to +0.4 eV for Fe and +0.2 to +0.9 eV for Co (at most 0.3%), and no other element was tested. A distance between such a line and another element's has that error too, and shifts between like compounds should be surer. On the molecules by which we chose the PAW files, r²SCAN's shifts differed on average from those of all-electron PySCF, whose whole core relaxes, by 0.18 eV for Si (7%; 6 molecules; 0.11 eV in the final-state part alone), 0.04 eV for N (1%; 8 molecules; 0.02 eV in the final-state part alone), 0.05 eV for C (1%; 10 molecules; 0.03 eV in the final-state part alone), 0.14 eV for Zn (6%; 3 molecules; 0.29 eV in the final-state part alone), 0.03 eV for O (2%; 8 molecules; 0.05 eV in the final-state part alone), 0.04 eV for Ga (2%; 4 molecules; 0.29 eV in the final-state part alone) and 0.04 eV for In (2%; 3 molecules; 0.08 eV in the final-state part alone). In tests on a few insulators and semiconductors, a line moved by 0.03 eV on average and 0.16 at most with the holes twice as far apart, at the same coverage (21 holes, in PBEsol); by 0.03 eV on average and 0.10 at most with a thicker slab (9 holes, in PBEsol); by 0.01 eV on average and 0.08 at most with a finer k-mesh (15 holes, in PBEsol); by 0.03 eV on average and 0.13 at most with a cutoff of 600 eV and exact projectors (9 holes, in r²SCAN). Between our thin slabs of one compound, the distance of the substrate's own lines from each other varies by up to about 0.4 eV (0.7 in SrTiO₃). No shift of a surface species from a free molecule was checked against measurements, and such a one also has the error of the face's vacuum level. The lines are for this coverage, and include the field of the species in the other cells. In three PBEsol tests outside metals, a quarter of the coverage moved a line by 0.14 to 0.37 eV, or 14 to 27% of the species' change to the vacuum level. A line also depends on its structure: bonds 0.02 Å shorter moved one molecule's Hf 4f by 0.22 eV.", "substrate": {"about": "Its own lines are of a hole on one atom near the clean slab's middle, which is only 5 Å under its outermost atoms, moved by their initial-state shifts to the mean of that element's atoms there.", "binding_energy_eV": {"In 3d5/2": {"r²SCAN": 448.97, "HSE06": 449.05, "PBEsol": 448.82}, "Ga 2p3/2": {"r²SCAN": 1121.72, "HSE06": 1121.84, "PBEsol": 1121.49}, "Zn 2p3/2": {"r²SCAN": 1025.85, "HSE06": 1025.97, "PBEsol": 1025.75}, "O 1s": {"r²SCAN": 534.55, "HSE06": 534.54, "PBEsol": 534.64}}, "standard_deviation_of_those_atoms'_levels_in_r²SCAN_eV": {"In": 0.35, "Ga": 0.36, "Zn": 0.21, "O": 0.43}, "electronic_permittivity_in_the_slab's_middle_in_r²SCAN": 4.0, "change_of_the_vacuum_level_from_the_clean_face's_in_r²SCAN_eV": -0.35}, "lines": [{"line": "Si 2p3/2", "atom": "Si1", "which_is": "Si in SiMe2(NMe2)2, bonded to 2 N and 2 C", "atoms_like_it_with_itself": 1, "bond_lengths_ang": {"N": [1.75, 1.82], "C": [1.85, 1.86]}, "height_over_the_clean_face's_outermost_heavy_atom_ang": 2.3, "binding_energy_eV": {"r²SCAN": 106.08, "HSE06": 106.14, "PBEsol": 106.0}, "shifts": [{"from": "free SiMe2(NMe2)2's Si bonded to 2 N and 2 C", "eV": {"r²SCAN": 0.14, "HSE06": 0.17, "PBEsol": 0.09}, "initial-state_part_in_r²SCAN_eV": 1.05, "final-state_part_in_r²SCAN_eV": -0.91}], "in_r²SCAN": {"bader_charge_without_and_with_the_hole_e": [2.9, 2.33], "species'_gain_of_bader_electrons_with_the_hole": 0.12, "correction_for_the_hole's_images_already_included_eV": 3.27}}, {"line": "N 1s", "atom": "N2", "which_is": "N in SiMe2(NMe2)2, bonded to 2 C and Si, and to Zn of the surface", "atoms_like_it_with_itself": 1, "bond_lengths_ang": {"C": [1.49, 1.49], "Si": [1.82], "surface Zn": [2.13]}, "height_over_the_clean_face's_outermost_heavy_atom_ang": 0.7, "binding_energy_eV": {"r²SCAN": 404.03, "HSE06": 404.1, "PBEsol": 404.12}, "shifts": [{"from": "free SiMe2(NMe2)2's N bonded to 2 C and Si", "eV": {"r²SCAN": 0.38, "HSE06": 0.42, "PBEsol": 0.3}, "initial-state_part_in_r²SCAN_eV": 1.73, "final-state_part_in_r²SCAN_eV": -1.35}], "in_r²SCAN": {"bader_charge_without_and_with_the_hole_e": [-1.45, -1.29], "species'_gain_of_bader_electrons_with_the_hole": 0.17, "correction_for_the_hole's_images_already_included_eV": 3.09}}, {"line": "C 1s", "atom": "C3", "which_is": "C in SiMe2(NMe2)2, bonded to 3 H and N", "atoms_like_it_with_itself": 4, "bond_lengths_ang": {"H": [1.09, 1.1, 1.1], "N": [1.47]}, "height_over_the_clean_face's_outermost_heavy_atom_ang": 2.1, "binding_energy_eV": {"r²SCAN": 290.57, "HSE06": 290.61, "PBEsol": 290.48}, "shifts": [{"from": "free SiMe2(NMe2)2's C bonded to 3 H and N", "eV": {"r²SCAN": -0.47, "HSE06": -0.44, "PBEsol": -0.54}, "initial-state_part_in_r²SCAN_eV": 0.46, "final-state_part_in_r²SCAN_eV": -0.93}], "in_r²SCAN": {"bader_charge_without_and_with_the_hole_e": [0.33, -0.78], "species'_gain_of_bader_electrons_with_the_hole": 0.09, "range_of_the_like_atoms'_initial-state_shifts_from_this_one_eV": [-0.1, 0.17], "correction_for_the_hole's_images_already_included_eV": 3.26}}, {"line": "N 1s", "atom": "N4", "which_is": "N in SiMe2(NMe2)2, bonded to 2 C and Si", "atoms_like_it_with_itself": 1, "bond_lengths_ang": {"C": [1.47, 1.47], "Si": [1.75]}, "hydrogen_bonds": ["accepted from O, 1.73 Å from the H"], "height_over_the_clean_face's_outermost_heavy_atom_ang": 2.1, "binding_energy_eV": {"r²SCAN": 403.75, "HSE06": 403.82, "PBEsol": 403.87}, "shifts": [{"from": "free SiMe2(NMe2)2's N bonded to 2 C and Si", "eV": {"r²SCAN": 0.1, "HSE06": 0.14, "PBEsol": 0.06}, "initial-state_part_in_r²SCAN_eV": 1.04, "final-state_part_in_r²SCAN_eV": -0.94}], "in_r²SCAN": {"bader_charge_without_and_with_the_hole_e": [-1.54, -1.33], "species'_gain_of_bader_electrons_with_the_hole": 0.12, "correction_for_the_hole's_images_already_included_eV": 3.27}}, {"line": "C 1s", "atom": "C5", "which_is": "C in SiMe2(NMe2)2, bonded to 3 H and Si", "atoms_like_it_with_itself": 2, "bond_lengths_ang": {"H": [1.09, 1.09, 1.1], "Si": [1.85]}, "height_over_the_clean_face's_outermost_heavy_atom_ang": 2.8, "binding_energy_eV": {"r²SCAN": 289.09, "HSE06": 289.15, "PBEsol": 289.11}, "shifts": [{"from": "free SiMe2(NMe2)2's C bonded to 3 H and Si", "eV": {"r²SCAN": -0.48, "HSE06": -0.45, "PBEsol": -0.53}, "initial-state_part_in_r²SCAN_eV": 0.39, "final-state_part_in_r²SCAN_eV": -0.87}], "in_r²SCAN": {"bader_charge_without_and_with_the_hole_e": [-0.84, -1.46], "species'_gain_of_bader_electrons_with_the_hole": 0.11, "range_of_the_like_atoms'_initial-state_shifts_from_this_one_eV": [0.0, 0.28], "correction_for_the_hole's_images_already_included_eV": 3.31}}, {"line": "Zn 2p3/2", "atom": "Zn6", "which_is": "surface Zn bonded to 3 O, and to N of the species", "atoms_like_it_with_itself": 1, "bond_lengths_ang": {"O": [1.91, 1.94, 1.98], "species N": [2.13]}, "height_over_the_clean_face's_outermost_heavy_atom_ang": -1.0, "binding_energy_eV": {"r²SCAN": 1025.81, "HSE06": 1025.93, "PBEsol": 1025.72}, "shifts": [{"from": "the substrate's own line", "eV": {"r²SCAN": -0.03, "HSE06": -0.04, "PBEsol": -0.03}, "initial-state_part_in_r²SCAN_eV": -0.13, "final-state_part_in_r²SCAN_eV": 0.1}], "in_r²SCAN": {"bader_charge_without_and_with_the_hole_e": [1.27, 1.86], "correction_for_the_hole's_images_already_included_eV": 2.88}}, {"line": "O 1s", "atom": "O7", "which_is": "surface O bonded to Ga and 2 Zn", "atoms_like_it_with_itself": 1, "bond_lengths_ang": {"Ga": [1.81], "Zn": [1.92, 1.96]}, "hydrogen_bonds": ["accepted from O, 1.70 Å from the H"], "height_over_the_clean_face's_outermost_heavy_atom_ang": -2.9, "binding_energy_eV": {"r²SCAN": 535.08, "HSE06": 535.06, "PBEsol": 535.2}, "shifts": [{"from": "the substrate's own line", "eV": {"r²SCAN": 0.53, "HSE06": 0.52, "PBEsol": 0.56}, "initial-state_part_in_r²SCAN_eV": 0.19, "final-state_part_in_r²SCAN_eV": 0.34}], "in_r²SCAN": {"bader_charge_without_and_with_the_hole_e": [-1.28, -0.79], "correction_for_the_hole's_images_already_included_eV": 2.71}}, {"line": "Zn 2p3/2", "atom": "Zn8", "which_is": "surface Zn bonded to 4 O", "atoms_like_it_with_itself": 1, "bond_lengths_ang": {"O": [1.88, 1.96, 1.98, 2.04]}, "height_over_the_clean_face's_outermost_heavy_atom_ang": -2.5, "binding_energy_eV": {"r²SCAN": 1025.8, "HSE06": 1025.93, "PBEsol": 1025.73}, "shifts": [{"from": "the substrate's own line", "eV": {"r²SCAN": -0.05, "HSE06": -0.04, "PBEsol": -0.02}, "initial-state_part_in_r²SCAN_eV": -0.23, "final-state_part_in_r²SCAN_eV": 0.18}], "in_r²SCAN": {"bader_charge_without_and_with_the_hole_e": [1.3, 1.9], "correction_for_the_hole's_images_already_included_eV": 2.72}}, {"line": "O 1s", "atom": "O9", "which_is": "surface O bonded to H and In", "atoms_like_it_with_itself": 1, "bond_lengths_ang": {"H": [0.97], "In": [2.03]}, "hydrogen_bonds": ["donated to O, 2.18 Å from the H"], "height_over_the_clean_face's_outermost_heavy_atom_ang": 0.4, "binding_energy_eV": {"r²SCAN": 534.85, "HSE06": 534.84, "PBEsol": 534.88}, "shifts": [{"from": "the substrate's own line", "eV": {"r²SCAN": 0.3, "HSE06": 0.31, "PBEsol": 0.23}, "initial-state_part_in_r²SCAN_eV": -0.8, "final-state_part_in_r²SCAN_eV": 1.1}], "in_r²SCAN": {"bader_charge_without_and_with_the_hole_e": [-1.27, -0.8], "correction_for_the_hole's_images_already_included_eV": 2.95}}], "agreement_of_the_functionals": {"shifts_whose_sign_they_agree_on": 5, "shifts_whose_sign_they_disagree_on": 0, "other_shifts_within_0.1_eV_of_zero_in_one_or_more": 4, "their_mean_span": "0.07 eV, or 24% of the shifts' mean size"}, "clean_face's_top_atoms'_binding_energies_in_r²SCAN_eV": ["O bonded to H, Ga and In, 2.7 Å deep: 535.99", "O bonded to H, Ga and In, 0.3 Å deep: 537.20", "Zn bonded to 4 O, 1.8 Å deep: 1026.25", "O bonded to H and Ga, 0.0 Å deep: 536.09", "O bonded to H and Ga, 0.4 Å deep: 536.46", "O bonded to H and 2 Zn, 1.8 Å deep: 536.45", "O bonded to H, In and Zn, 0.5 Å deep: 535.83"], "structure": {"about": "In Å, with z along the outward normal. The atoms with lines are numbered, and the rest of the species and the slab's nearest atoms follow.", "cell_ang": [[10.829, 0.0, 0.0], [0.318, 10.751, 0.0], [0.0, 0.0, 27.0]], "atoms": ["Si1 0.00 0.00 0.00", "N2 -0.66 0.58 -1.59", "C3 -0.44 -2.74 -0.17", "N4 0.55 -1.65 -0.14", "C5 1.44 1.06 0.46", "Zn6 0.32 -0.20 -3.33", "O7 2.57 -2.75 -5.21", "Zn8 4.14 -1.64 -4.84", "O9 3.66 0.58 -1.90", "H 1.12 2.10 0.60", "H 1.86 0.73 1.42", "H 2.24 1.03 -0.29", "C -1.37 0.12 1.25", "H -0.97 -0.12 2.24", "H -2.19 -0.57 1.05", "H -1.79 1.13 1.31", "C 1.77 -2.07 0.54", "H 2.13 -3.00 0.11", "H 2.56 -1.32 0.41", "H 1.61 -2.24 1.62", "H 0.00 -3.62 -0.63", "H -1.32 -2.47 -0.75", "H -0.77 -3.02 0.84", "C -0.53 2.06 -1.67", "C -2.10 0.25 -1.76", "H -0.95 2.55 -0.79", "H -1.10 2.42 -2.52", "H 0.52 2.35 -1.78", "H -2.71 0.78 -1.02", "H -2.27 -0.82 -1.68", "H -2.42 0.56 -2.76", "H 3.16 -0.20 -2.18", "H 3.29 -4.29 -5.22", "H 1.23 -1.68 -1.73", "Ga 1.73 -2.49 -6.80", "O 4.05 0.22 -5.03", "O 1.25 1.13 -4.33", "Zn 1.54 -3.19 -3.66", "O 1.53 -1.56 -2.67", "O 5.44 -2.86 -3.97", "O -1.04 -0.90 -4.58", "In 4.09 1.67 -3.55", "O 5.28 -1.63 -6.53", "O 8.20 -2.90 -2.73", "O -1.72 1.98 -4.86", "H 4.99 -3.67 -3.70", "Ga 0.08 2.44 -4.89", "H 7.25 -2.81 -2.91", "O 3.63 -5.19 -4.99", "O 9.26 -5.64 -2.36", "Zn 6.33 -3.21 -5.69", "O 6.23 2.26 -3.52", "O 2.83 -3.25 -8.08", "H 8.73 -4.82 -2.32", "O 1.74 -0.71 -7.27"]}, "run_times": ["the ground state of a slab in VASP, in PBEsol and then r²SCAN and then HSE06, with its answer to a field (132 atoms): 1,974 s on 16 vCPUs (AMD EPYC).", "a core hole of a slab in VASP, in PBEsol and then r²SCAN and then HSE06, 9 runs (132 atoms): 893 to 1,345 s each on 16 vCPUs (AMD EPYC, Intel Xeon)."]}